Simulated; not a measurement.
{"formula": "KTlSO4", "space_group": "P2_1/m", "property": "spin–orbit splittings at the band edges", "method": {"name": "r²SCAN with spin–orbit coupling", "program": "dft", "known_error": "In our tests on 11 semiconductors with no atom heavier than tellurium, r²SCAN's split-off energies were typically 5% under the measured ones (in Carrier and Wei, arXiv:cond-mat/0403409), while its gaps are usually too narrow, and its spin splittings have had only one test against measurement (Sakano et al., arXiv:1205.3005)."}, "notes": ["The bands, and so the gap, were made self-consistent with spin–orbit coupling, with no atom moved.", "The crystal has an inversion, which with time reversal keeps every level twofold, so no band's spins are split.", "Coordinates of k are in the reciprocal axes of the conventional cell.", "The remaining notes are on the crystal's structure and ground state.", "The gap in r²SCAN is typically 20 to 30% too narrow, by our tests.", "With spin–orbit coupling a gap in r²SCAN is usually too narrow, so it needn't be nearer the real one than the gap without."], "structure": {"cell": {"a": 5.721, "b": 5.734, "c": 8.055, "beta": 107.88}, "sites": [["K", "2e", 0.2061, 0.25, 0.0112], ["Tl", "2e", 0.319, 0.25, 0.5633], ["S", "2e", 0.8035, 0.25, 0.2214], ["O", "2e", 0.5995, 0.25, 0.2984], ["O", "2e", 0.7056, 0.25, 0.0278], ["O", "4f", 0.0404, 0.5389, 0.7208]], "relaxed_in": "r²SCAN", "starting_structure": "a calculated one from the Alexandria database"}, "values": {"r²SCAN_gap_without_the_coupling_eV": 5.0, "r²SCAN_gap_with_the_coupling_eV": 4.72, "valence_top_at": "near k = (0.5, 0.31, −0.02)", "conduction_bottom_at": "near k = (0.5, 0.31, −0.02)", "valence_spin_splitting_meV": 0, "valence_spin_splitting_coefficient_α_eV_Å": 0, "conduction_spin_splitting_meV": 0, "conduction_spin_splitting_coefficient_α_eV_Å": 0}, "ground_state": {"method": "r²SCAN", "program": "dft", "energy_above_hull_meV_per_atom": 21, "magnetic_order": "none"}, "notes_on_the_results": {"notes": ["Without the coupling, neither edge is a threefold level that lies clear of the other bands, so no split-off energy is given."]}, "run_times": {"this_property": ["r²SCAN+SOC single point with band energies (14 atoms, 36 k-points, with a search for the band edges over many further k-points): 8 s on 16 vCPUs (AMD EPYC)."]}}